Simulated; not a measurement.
{"formula": "Cs2AgInCl6", "space_group": "Fm-3m", "property": "quasiparticle band gap", "method": {"name": "G₀W₀ from r²SCAN with the DFT code's correction for the incomplete basis, without phonons or spin–orbit coupling, but for the values that name the coupling", "program": "The DFT code, with the basis correction from", "known_error": "In our tests on 29 compounds of Ag, G₀W₀ from r²SCAN with the basis correction and the self-energy's diagonal alone missed 16 measured band gaps by 0.2 eV on average (by 7% in the median) and by 0.4 at worst, and was too wide in 4 and too narrow in 12. It lay from 0.27 eV below to 0.70 eV above the 13 measured optical gaps, which excitons can lower, and differed from them by 9% in the median. Spin–orbit coupling was included in those tests."}, "notes": ["For the gap with spin–orbit coupling, each band edge is moved as the coupling moves it in r²SCAN.", "Excitons absorb light below this gap: in our calculations on halides by 0.1 eV in a network with a narrow gap, as in PbI₂, and by 0.5 to 2.3 eV where the gap is wide or the complexes are separate, as in NaCl, LiF and Cs₂TiBr₆."], "caution": "Some of these results are doubtful; see the notes after them.", "values": {"band_gap_eV": 3.36, "gap_type": "direct, or nearly so", "valence_top_at": "Γ", "conduction_bottom_at": "Γ", "least_direct_gap_eV": 3.36, "numerical_error_eV": 0.25, "quasiparticle_weight_at_valence_top": 0.77, "quasiparticle_weight_at_conduction_bottom": 0.82, "gap_between_the_same_states_in_r²SCAN_eV": 1.56, "gap_between_the_same_states_with_bare_exchange_eV": 9.9, "band_gap_with_spin_orbit_eV": 3.35, "least_direct_gap_with_spin_orbit_eV": 3.35}, "structure": {"cell": {"a": 10.423}, "sites": [["Cs", "8c", 0.25, 0.25, 0.25], ["Ag", "4a", 0, 0, 0], ["In", "4b", 0.5, 0.5, 0.5], ["Cl", "24e", 0.2576, 0, 0]], "relaxed_in": "r²SCAN+rVV10", "starting_structure": "a measured one from the Crystallography Open Database"}, "ground_state": {"method": "r²SCAN+rVV10", "program": "dft", "energy_above_hull_meV_per_atom": 0, "band_gap_eV": 1.54, "magnetic_order": "none"}, "notes_on_the_results": {"notes": ["G₀W₀ starts from r²SCAN without rVV10, whose gap on this structure is 1.56 eV.", "Other k-points, in another valley or along a flat band, lie so near an edge in energy that whether the gap is direct is too close to tell. Taken at face value, the valence band is 0.01 eV lower at X than at Γ.", "On 16 k-points, with the screening and the empty bands cut off at 100 eV, G₀W₀'s gap is an unconverged 2.86 eV between the final edge states. Extrapolating the mesh, from 8 and 16 points, changes that by −0.02 eV. The DFT code's own correction for the incomplete basis, taken from two further runs on that finer mesh, one without it and one with it and with the program's own choice of bands and screening cutoff, changes it by +0.53 eV. The numerical error is about ±0.25 eV, mostly from the basis. The basis's share of that error isn't measured for this crystal, but is taken as 40% of the correction, and at least 0.25 eV.", "G₀W₀ more than doubles r²SCAN's gap, so it depends more than usual on that start. In our tests on 14 such crystals (with an extrapolated basis), a start from HSE06 gave 0.1 to 1.3 eV more, with a median of 0.45.", "The compact d levels of Ag converge very slowly with the basis in GW, so where they form a band edge, the gap rests on the DFT code's correction for that basis, and may be off by a few tenths of an eV.", "Spin–orbit coupling changes r²SCAN's gap by under 0.02 eV.", "As is usual, this G₀W₀ takes only the self-energy's diagonal, and linearises the quasiparticle equation. The weights Z are from the runs without the basis correction.", "The DFT code gives the quasiparticle levels and their correction for the basis, and our own scripts extrapolate them in k-points and interpolate them onto a denser mesh of k-points."]}, "run_times": {"this_property": ["G₀W₀@r²SCAN quasiparticle energies with their ground state, 2 runs (10 atoms, 689 bands, 100 eV screening cutoff): 14 s (2×2×2 k-mesh) and 15 s (16 k-points) on 4 vCPUs (Intel Xeon).", "r²SCAN+rVV10 single point with band energies (10 atoms, 3×3×3 k-mesh, bands at 1 k-point): 13 s on 4 vCPUs (AMD EPYC).", "G₀W₀@r²SCAN quasiparticle energies without the basis correction, with their ground state (10 atoms, 16 k-points, 689 bands, 100 eV screening cutoff): 40 s on 4 vCPUs (Intel Xeon).", "G₀W₀@r²SCAN quasiparticle energies with the basis correction, with their ground state (10 atoms, 16 k-points, 384 bands, 101 eV screening cutoff): 41 s on 4 vCPUs (Intel Xeon).", "r²SCAN single point, 2 runs (10 atoms): 6 s (3×3×3 k-mesh) and 8 s (5×5×5 k-mesh) on 4 vCPUs (Intel Xeon).", "r²SCAN single point with band energies, 2 runs (10 atoms, 3×3×3 k-mesh): 5 s (bands at 2 k-points) and 8 s (bands at 20 k-points) on 4 vCPUs.", "r²SCAN+SOC single point with band energies (10 atoms, 3×3×3 k-mesh, with a search for the band edges over many further k-points): 10 s on 16 vCPUs (Intel Xeon).", "Together these used 13 vCPU-minutes."]}}